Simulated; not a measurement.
{"formula": "SrCuSeF", "space_group": "P4/nmm", "property": "point defect", "of": {"defect": "O on F's site"}, "method": {"name": "HSE06 supercell at one k-point, with the atoms held where r²SCAN left them after a search in PBEsol, and corrected for its size", "program": "VASP 6.6.1, with our DFT code for the band gap and the permittivities, and pydefect 0.10.1 for the correction", "known_error": "Only two deep acceptors' levels were checked, which were 0.06 and 0.13 eV deeper than measured."}, "notes": ["Charges from +1 to −1 were calculated, in a supercell of 64 atoms whose images lie 11.5 Å apart. There, at one mean-value k-point, away from Γ, VASP relaxed eight defect structures with PBEsol, and then, with r²SCAN, the best at each charge that the defect held. A relaxation stops, often at its first step in the second functional, once it is predicted to gain under 4 meV more in the first or 8 meV in the second, and that gain is counted. One that runs out of steps may have up to 50 meV left. The size correction (after Kumagai and Oba) uses a static permittivity of 11.5 to 12.7 by axis.", "Only the nearest neighbours are listed, so longer bonds may be left out.", "The remaining notes are on the crystal's structure and ground state.", "r²SCAN puts Cu's and Ag's filled d levels too high, so such a compound's gap is typically 0.6 to 1.1 eV too narrow, and can close."], "caution": "Some of these results are doubtful; see the notes after them.", "structure": {"origin_choice": 2, "cell": {"a": 4.05, "c": 8.846}, "sites": [["Sr", "2c", 0.25, 0.25, 0.3392], ["Cu", "2a", 0.75, 0.25, 0], ["Se", "2c", 0.25, 0.25, 0.8318], ["F", "2b", 0.75, 0.25, 0.5]], "relaxed_in": "r²SCAN", "starting_structure": "a calculated one from the Materials Project"}, "values": {"host_band_gap_eV": 2.49, "stable_charges": [0, -1], "transition_levels": [{"charges": "0/-1", "above_valence_band_eV": 0.11, "below_conduction_band_eV": 2.38, "kind": "shallow acceptor"}]}, "ground_state": {"method": "r²SCAN", "program": "our DFT code", "energy_above_hull_meV_per_atom": 0, "magnetic_order": "none"}, "notes_on_the_results": {"notes": ["VASP then ran HSE06 on two of the defect's structures and on the perfect cell, with the atoms held. Those are the states that were stable in r²SCAN or might become so, and the hybrid hasn't tested any other charge. The valence-band top is the perfect cell's highest level, moved by r²SCAN's step from its k-point to the true top, and the gap of 2.5 eV is HSE06's by our DFT code.", "As the Fermi level rises through the gap, the defect's charge goes from 0 to −1. (0/−1) is shallow: no deeper state of its hole was found, and a hydrogen-like model with a calculated band mass of 1.2 free-electron masses binds it by roughly 0.11 eV. No positive state was found to be stable in the gap.", "Counting from the valence-band top, the study from r²SCAN's energies, in the same gap, has (0/−1) shallow, about 0.11 eV from the valence-band top by a hydrogen-like model.", "At a charge of −1, it has 4 Sr at 2.35 Å and 4 F at 2.95 Å, where F had 4 Sr at 2.47 Å and 4 F at 2.86 Å.", "In HSE06 some of the charge is in a band at a charge of 0, so that state is left out.", "These further numbers aren't settled. A state at a charge of 0 isn't counted, since some of the charge is in a band. If it is counted, then by HSE06's own states, at 0 and −1, (0/−1) lies 0.26 eV above the valence-band top. The energy of so spread a hole depends on the cell. At its one k-point, the perfect crystal's highest filled level lies 0.07 eV below the valence-band top, and the hole gains up to 0.11 eV by exchange with itself.", "A shallow level's depth isn't the hybrid's own, since the model takes its mass and permittivity from the study in r²SCAN. HSE06 often makes so wide a gap too narrow, by a few tenths of an eV or, in the widest, by over 2 eV, so levels may lie further from one edge or both than is given, and one just inside the true gap may be missed."]}, "run_times": {"this_property": ["Our DFT code, r²SCAN single point (8 atoms, 64 k-points): 6 s on 4 vCPUs (AMD EPYC).", "Our DFT code, HSE06 single point (8 atoms, 64 k-points): 15 s on 16 vCPUs (AMD EPYC).", "Our DFT code, r²SCAN single point with band energies (8 atoms, 128 k-points, bands at 4 k-points): 8 s on 4 vCPUs (AMD EPYC).", "Our DFT code, r²SCAN DFPT Γ-point phonons, permittivity and Born charges with their ground state (8 atoms, 100 k-points, further k-points of its own for the field's response): 36 s on 16 vCPUs (AMD EPYC).", "pydefect, finite-size charge corrections, 8 runs: 2 s each on 4 vCPUs, summing to 16 s.", "Its runs, timed or not, include those on the perfect crystal, and the semilocal search for the defect's structures."]}}